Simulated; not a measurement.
{"formula": "TlBiTe2", "space_group": "R-3m", "property": "point defect", "of": {"defect": "Bi vacancy"}, "method": {"name": "HSE06 supercell at one k-point, with the atoms held where r²SCAN+rVV10 left them after a search in PBEsol, and corrected for its size", "program": "VASP 6.6.1, with our DFT code for the band gap and the permittivities, and pydefect 0.10.1 for the correction"}, "notes": ["Charges from +1 to −3 were calculated, in a supercell of 48 atoms whose images lie 12.2 Å apart. There, at one mean-value k-point, away from Γ, VASP relaxed 21 defect structures with PBEsol, and then, with r²SCAN+rVV10, the best at each charge that the defect held. A relaxation stops, often at its first step in the second functional, once it is predicted to gain under 4 meV more in the first or 8 meV in the second, and that gain is counted. One that runs out of steps may have up to 50 meV left. The size correction (after Kumagai and Oba) uses a static permittivity of 65 to 114 by axis.", "At a charge of −1 or above, the vacancy's holes can bond the anions around it in many ways. So further starting structures brought those anions together, or moved one towards the empty site. The most promising new structures, if any, were also relaxed in r²SCAN+rVV10, and count where it finds them clearly lower. A still lower one isn't ruled out.", "The remaining notes are on the crystal's structure and ground state.", "Without spin–orbit coupling, the gap in r²SCAN+rVV10 of a compound of Pb, Bi or Po can be far wider than the real one, as it is in PbTe and Bi₂Te₃.", "With spin–orbit coupling a gap in r²SCAN+rVV10 is usually too narrow, so it needn't be nearer the real one than the gap without."], "caution": "Some of these results are doubtful; see the notes after them.", "values": {"host_band_gap_eV": 0.67, "stable_charges": [1, -3], "transition_levels": [{"charges": "+1/-3", "above_valence_band_eV": 0.22, "below_conduction_band_eV": 0.45}]}, "structure": {"cell": {"a": 4.522, "c": 23.504}, "sites": [["Tl", "3a", 0, 0, 0], ["Bi", "3b", 0, 0, 0.5], ["Te", "6c", 0, 0, 0.242]], "relaxed_in": "r²SCAN+rVV10", "starting_structure": "a calculated one from the Materials Project"}, "ground_state": {"method": "r²SCAN+rVV10", "program": "our DFT code", "energy_above_hull_meV_per_atom": 0, "magnetic_order": "none"}, "notes_on_the_results": {"notes": ["VASP then ran HSE06 on three of the defect's structures and on the perfect cell, with the atoms held. Those are the states that were stable in r²SCAN or might become so, and the hybrid hasn't tested any other charge. The valence-band top is the perfect cell's highest level, moved by r²SCAN's step from its k-point to the true top, and the gap of 0.7 eV is HSE06's by our DFT code. Spin–orbit coupling is left out, and may narrow that gap by up to about 1 eV.", "As the Fermi level rises through the gap, the defect's charge goes from +1 to −3. (+1/−3) lies 0.22 eV above the valence-band top and 0.45 eV below the conduction-band bottom. It takes more than one electron at once (negative U), and there the charge 0 lies 0.44 eV higher by a hydrogen-like estimate, −1 lies 0.22 eV higher and −2 lies 0.21 eV higher by a hydrogen-like estimate.", "Counting from the valence-band top, the study from r²SCAN+rVV10's energies, in the same gap, has (+1/−3) at 0.11 eV.", "At a charge of −3, its 6 nearest Te (at first 3.15 Å away) move by under 0.05 Å on average. At a charge of +1, one Te atom nearby moves 2.7 Å, into the empty site, and then has 4 Te at 3.01 to 3.09 Å.", "At a charge of +1 it has in effect become Te on Bi's site beside a vacancy of Te. No barrier to that change was calculated, so a plain vacancy may persist, with other levels. Only the nearest neighbours are listed, so longer bonds may be left out."], "on_the_method": {"known_error": "This sort of defect wasn't checked systematically, but donors' levels deeper than 0.1 eV were 0.3 eV from measured ones on average, and anion vacancies' 0.5 eV."}}, "run_times": {"this_property": ["Our DFT code, r²SCAN single point, 2 runs (4 atoms): 7 s (64 k-points) and 10 s (256 k-points) on 4 vCPUs (AMD EPYC).", "Our DFT code, r²SCAN single point with band energies, 3 runs (4 atoms, 196 k-points): from 5 s (bands at 11 k-points) to 15 s (bands at 98 k-points) on 4 vCPUs (AMD EPYC), summing to 27 s.", "Our DFT code, HSE06 single point with band energies (4 atoms, 108 k-points, bands at 2 k-points): 33 s on 16 vCPUs (AMD EPYC).", "Our DFT code, r²SCAN single point with band energies (4 atoms, 196 k-points, bands at 4 k-points): 8 s on 4 vCPUs (Intel Xeon 6975P-C).", "Our DFT code, r²SCAN DFPT Γ-point phonons, permittivity and Born charges with their ground state (4 atoms, 256 k-points, further k-points of its own for the field's response): 3.3 min on 4 vCPUs (Intel Xeon Platinum 8175M).", "pydefect, finite-size charge corrections, 24 runs: 2 to 3 s each on 4 vCPUs, summing to 62 s.", "Its runs, timed or not, include those on the perfect crystal, and the semilocal search for the defect's structures."]}}